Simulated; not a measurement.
{"step": "SiH3Cl* → SiH3* + Cl*", "covered_by": "CO*, 6 in the cell, or 6.2 a nm²", "face": "CsCl-type RuSi(110)", "about": "Part of a network of reactions for the thermal atomic layer deposition of RuSi on itself. The slab was cut from the crystal at rev-vdW-DF2's lattice (a = 2.931 Å), and is 6.3 Å thick, with its lowest 50% of atoms held and Ru and Si outermost. In rev-vdW-DF2 it had the lowest surface energy of 8 endings of 5 low-index faces that aren't polar, each in its smallest cell, at chemical potentials midway between those of the film's equilibria with its two neighbouring solids. In rev-vdW-DF2's tests of this slab with Cl, CO and an adatom, a finer k-mesh than the energies' moved an energy of adsorption by up to 0.03 eV (1.5%), a wider cell (where the site was the same) by 0.02 eV (1.1%), and more held layers by 0.04 eV (2.2%), where the percentages are of those energies' mean size. The film is taken to be this form of the crystal, though it may grow in another, or be amorphous.", "method": "Plane-wave PAW DFT in our DFT code. rev-vdW-DF2 made the structures and vibrations, from starts that learned potentials proposed, and r²SCAN+rVV10, optB88-vdW and RPBE are single points on those structures. optB88-vdW is close kin to rev-vdW-DF2, so their agreement shows little. RPBE has no dispersion, so it binds large fragments too weakly, to the slab and to each other. A star marks what is adsorbed. Energies are electronic, with no zero-point energy unless they say so. PET-MAD ran with D3 dispersion. The slab is Ru32Si32, with its lowest 32 atoms held, in a cell of 0.97 nm² by 22.5 Å, with a dipole correction. Its k-mesh is 2×2 shifted for structures and 3×3 for energies, which are extrapolated from a Gaussian smearing of 0.2 eV. Each energy had a search for lower electronic states. rev-vdW-DF2's also tested for a magnet, and the other methods have spin only where it found one. In a bond or a structure the slab's atoms are marked (s) and the layer's (l), and z is from the slab's highest atom under the layer alone. Atoms count as bonded within 1.22 times the sum of their covalent radii plus 0.1 Å, and hollows of different stacking aren't told apart. Wavenumbers are with the slab held still, so by the reduced mass the stretch of a bond to one of its atoms is too low, by up to about half where that atom is much the lighter. The layer is held still too, so the stretch of a heavy atom's bond to one of its light atoms can be several times too low. The layer's copies are spectators, and whatever the equation names is added to them. Every structure has that same count, which stay whole on the slab but are arranged anew, and its energy is taken against the layer alone, as its own search arranged it, which needn't be the lowest way. What is added can squeeze the spectators into the rest of a small cell, which can cost more than on a wide face at this coverage. Only a metal atom that is added, bare or in a complex, may bond to spectators, and not if one of its ligands is their like. Any other bond to one counts as another species, and so as another step. Whether such a layer would form, or last at a process's temperature, isn't tested here. Each reactant and product is at its lowest found, in a cell of its own with the whole layer. But SiH3Cl* was sought by landing the free molecule, so a lower form may lie behind a barrier. A path may pass through such a form, and the values still count from the given one.", "the_layer_alone_in_rev-vdW-DF2": {"copies_by_their_bonds": {"C to 1 Ru": 6}}, "search": "The learned potential PET-MAD began 18 scans and 40 guesses with the bonds half made, tried tops in 112 further arrangements of the spectators, and refined the lowest. DFT tried 1 of its lowest paths, and a lower one may exist. Moves between sites, of the spectators too, are taken to be faster than the step.", "known_errors": ["Against 15 barriers of small molecules on Ru, Rh, Ir and NiAl, derived from measurements (three are those of functionals that match molecular beams, one of them RPBE), the mean absolute error was 0.41 eV (46% of the mean size) in rev-vdW-DF2, 0.50 (55%) in r²SCAN+rVV10, 0.35 (39%) in optB88-vdW and 0.16 (18%) in RPBE. On average rev-vdW-DF2 put the 7 from the gas 0.56 eV (77%) too low, the 5 splittings on the surface 0.29 eV (31%) too low and the 3 recombinations 0.28 eV (22%) too high. In rev-vdW-DF2, 29 differences between them of over 0.2 eV (0.87 on average) were 58% off, and 86% had the right sign. So rev-vdW-DF2 missed our pass mark (0.2 eV and 25%, with differences under 50% off and 85% right in sign). RPBE met it. Trends between faces are barely tested. No measured case had a halogen, a precursor or a large ligand, or was on Mo or a silicide.", "That check is of clean faces. Among spectators only two values were checked, water's binding among O on Ru and CO's barrier to burning among O on Rh (with 0.44 of a layer, against the measured 0.5), and the mean absolute error was 0.18 eV (20% of the mean size) in rev-vdW-DF2, 0.33 (37%) in r²SCAN+rVV10, 0.18 (21%) in optB88-vdW and 0.27 (30%) in RPBE. These are too few for a pass.", "A lower arrangement may exist. A fragment that is no step's reactant has seldom had such a start.", "Of 161 random states and tops on covered faces, a search twice as long from another seed found one lower by over 0.1 eV for 29 (18%), by 1.12 eV at most, and only a higher one for 25. It found one for 1 of the 2 that had none.", "In 14 random cases with no spin in the narrower cells, VASP's r²SCAN+rVV10 gave the saddles' heights over their two ends within 0.008 eV of this program's on average (1.0% of their mean size), and 0.04 eV at worst."], "outcome": "The top is a saddle that was converged on DFT's forces, with a negative curvature along its mode. DFT relaxations from its two sides gave the structures before and after it. Those could stop at 0.05 eV/Å, so either may be a shelf and no true minimum.", "top_above_the_reactants_eV": {"covered": {"rev-vdW-DF2": 0.8, "r²SCAN+rVV10": 0.91, "optB88-vdW": 0.79, "RPBE": 0.91, "range": "0.12 eV, 14% of their mean size (0.12 eV without RPBE)"}, "clean": {"rev-vdW-DF2": 0.8, "r²SCAN+rVV10": 0.87, "optB88-vdW": 0.83, "RPBE": 1.01}}, "top_above_the_free_molecule_eV": {"covered": {"rev-vdW-DF2": -0.26, "r²SCAN+rVV10": -0.36, "optB88-vdW": -0.11, "RPBE": 1.03, "range": "1.39 eV, 316% of their mean size (0.25 eV without RPBE)", "signs": "differ, but only by RPBE's"}, "clean": {"rev-vdW-DF2": -0.89, "r²SCAN+rVV10": -1.03, "optB88-vdW": -0.66, "RPBE": 0.08}}, "top_above_the_products_eV": {"covered": {"rev-vdW-DF2": 0.75, "r²SCAN+rVV10": 0.86, "optB88-vdW": 0.91, "RPBE": 0.85, "range": "0.16 eV, 19% of their mean size (0.16 eV without RPBE)"}, "clean": {"rev-vdW-DF2": 0.46, "r²SCAN+rVV10": 0.44, "optB88-vdW": 0.54, "RPBE": 0.54}}, "reaction_energy_eV": {"covered": {"rev-vdW-DF2": 0.05, "r²SCAN+rVV10": 0.06, "optB88-vdW": -0.12, "RPBE": 0.07, "range": "0.19 eV, of values near zero (0.18 eV without RPBE)", "signs": "differ"}, "clean": {"rev-vdW-DF2": 0.34, "r²SCAN+rVV10": 0.43, "optB88-vdW": 0.29, "RPBE": 0.48}}, "rise_of_the_top_from_the_clean_face_eV": {"rev-vdW-DF2": 0.63, "r²SCAN+rVV10": 0.67, "optB88-vdW": 0.56, "RPBE": 0.95, "range": "0.39 eV, 56% of their mean size (0.11 eV without RPBE)", "signs": "agree"}, "entrance": "PET-MAD pressed the molecule through the layer onto the slab and lifted it off in several ways, and DFT relaxed only the highest point of the lowest one or two, with the height of its centre held and springs that keep its bonds from stretching far, which can raise it. A point whose layer then moved by over 0.8 Å is passed over, so the easiest way in may be lower. It lay 4.4 Å from the slab, and at -0.18 eV against the free molecule in rev-vdW-DF2. So no clear barrier over the gas was seen, but the potential may hide one further in. The layer moved by up to 0.5 Å in that relaxation, so a point further in may lie higher.", "rates": {"about": "By transition-state theory, at kT/h over the highest in free energy of the top and the two sides, with no tunnelling, diffusion or count of equivalent paths. Where two fragments meet, a constant is per site, and is to be multiplied by both coverages. The adsorbate's atoms vibrate harmonically on a rigid slab, with imaginary modes and those under 50 cm⁻¹ raised to that, which understates the entropy of what is loosely bound. They leave out the layer's own vibrations and the entropy of its arrangements.", "°C": [200, 300, 400], "forward": {"rev-vdW-DF2_zero_point_change_to_the_top_eV": -0.02, "rev-vdW-DF2_prefactor_over_the_top_at_300_°C_per_s": "1.8e+12", "log10_rate_constant_per_s": {"rev-vdW-DF2": [3.9, 5.4, 6.4], "r²SCAN+rVV10": [2.7, 4.4, 5.6], "optB88-vdW": [4.0, 5.5, 6.5], "RPBE": [2.7, 4.4, 5.6], "range": [1.3, 1.1, 0.9], "range_without_RPBE": [1.3, 1.1, 0.9]}}, "backward": {"rev-vdW-DF2_zero_point_change_to_the_top_eV": -0.01, "rev-vdW-DF2_prefactor_over_the_top_at_300_°C_per_s": "1.3e+12", "log10_rate_constant_per_s": {"rev-vdW-DF2": [4.2, 5.6, 6.6], "r²SCAN+rVV10": [3.1, 4.7, 5.8], "optB88-vdW": [2.6, 4.2, 5.4], "RPBE": [3.2, 4.8, 5.9], "range": [1.6, 1.4, 1.2], "range_without_RPBE": [1.6, 1.4, 1.2]}}, "from_the_gas": {"about": "Of an ideal gas that is trapped at every collision, and then either leaves or takes this step, on 15 sites a nm². It assumes a free way to where the path begins, which may be a ready hole in the layer, so the real chance may be orders of magnitude lower.", "collisions_per_site_and_s_at_10_Pa": [9900.0, 9000.0, 8300.0], "log10_chance_per_collision_if_the_way_in_is_free": {"rev-vdW-DF2": [-2.0, -2.4, -2.6], "r²SCAN+rVV10": [-0.9, -1.5, -1.8], "optB88-vdW": [-3.6, -3.7, -3.7], "RPBE": [-15.7, -13.7, -12.2], "range": [14.8, 12.2, 10.4], "range_without_RPBE": [2.7, 2.2, 1.9]}}}, "in_rev-vdW-DF2": {"apart": {"SiH3Cl*": "Si to 2 Ru and 1 Si; H to 1 Ru (×2)", "Cl*": "Cl to 1 Si", "SiH3*": "Si to 2 Ru; H to 1 Ru"}, "along_the_path": {"before": {"eV_against_the_top_on_the_structures_mesh": -0.71, "parting_Si1–Cl5_Å": 2.08, "bonded": "Si to 2 Ru and 1 Si; H to 1 Ru (×2)"}, "top": {"eV_against_the_top_on_the_structures_mesh": 0.0, "parting_Si1–Cl5_Å": 2.41, "bonded": "Si to 2 Ru and 2 Si; H to 1 Ru (×2); Cl to 1 Si"}, "after": {"eV_against_the_top_on_the_structures_mesh": -0.42, "parting_Si1–Cl5_Å": 3.2, "bonded": "Si to 2 Ru and 1 Si; H to 1 Ru (×2); Cl to 1 Si"}}, "at_the_top": {"bonds_to_the_slab_Å": {"Si1–Ru(s)": [2.41, 2.41], "Si1–Si(s)": [2.54, 2.89], "H2–Ru(s)": [1.72], "H4–Ru(s)": [1.72], "Cl5–Si(s)": [2.41]}, "own_bonds_Å": {"Si1–H2": 1.7, "Si1–H3": 1.48, "Si1–H4": 1.7, "Si1–Cl5": 2.41}, "bader_charge_e": -0.18, "bader_charges_e": {"Si1": 1.89, "H2": -0.41, "H3": -0.59, "H4": -0.4, "Cl5": -0.67}, "work_function_eV": {"the_layer_alone": 5.67, "with_it": 5.46}, "wavenumbers_cm-1": "124i 104 129 229 230 322 465 512 606 633 1094 1127 1617 1626 2187", "to_the_nearest_spectators_Å": ["H2–C(l) 2.64", "H4–C(l) 2.64", "Cl5–C(l) 3.34"], "structure_Å": "Si1 0.00 0.00 1.73; H2 1.21 1.18 1.58; H3 -0.70 0.49 2.94; H4 -0.70 -1.55 1.59; Cl5 1.76 -1.24 2.80; Si(s) 2.11 -1.48 0.43; Si(s) -1.46 1.03 -0.07; Ru(s) 1.31 0.86 -0.11; Ru(s) -0.39 -1.52 -0.10; C(l) 2.88 3.21 1.86; C(l) -2.08 -3.78 1.86; C(l) 4.93 -1.65 1.83"}}, "notes": ["In RPBE the reactant lies above the free molecule at this structure, so barriers and rates from that state mean little there."], "doubts": ["Some of these results are doubtful; see the notes after them."], "notes_on_the_results": {"doubts": ["On PET-MAD 11 of 56 starts of SiH3Cl* broke up, so it may split where it reaches the slab, as most of those starts put it in a ready hole in the layer. Its state is only the lowest that stayed whole.", "In rev-vdW-DF2 1 of 2 starts of SiH3Cl* on the clean face didn't stay as they were. The lowest of those became SiH2Cl* + H*, 0.56 eV above the given state, which may be short-lived.", "On PET-MAD 25 of 40 starts of SiH3Cl* on the clean face broke up, so it may split as it lands. Its state is only the lowest that stayed whole.", "Cl*, with the layer, moves an atom of the slab by about 0.79 Å, so it doesn't simply lie on the face as that was cut."]}, "run_times": ["a search for a fragment's layers with the learned potential PET-MAD (92 atoms): 1,372 s on 16 vCPUs (AMD EPYC).", "anneals by molecular dynamics, and relaxations with a learned potential, and not DFT (76 atoms): 104 s on one shared H100.", "relaxations with a learned potential, and not DFT (76 atoms): 1 s on one shared H100.", "rev-vdW-DF2 relaxation of a slab in our DFT code, 5 runs (76 atoms): 69 to 120 s each on 16 vCPUs (AMD EPYC).", "rev-vdW-DF2 single point on a slab in our DFT code, with a search for lower electronic states, 3 runs (76 to 81 atoms): 23 to 244 s each on 16 vCPUs (AMD EPYC).", "a search for a fragment's poses with the learned potential PET-MAD (69 atoms): 256 s on 16 vCPUs (AMD EPYC).", "a search for a step's saddles with the learned potential PET-MAD, 2 runs (69 to 81 atoms): 614 to 673 s each on 16 vCPUs (AMD EPYC).", "a search for a fragment's poses among spectators with the learned potential PET-MAD (81 atoms): 448 s on 16 vCPUs (AMD EPYC).", "rev-vdW-DF2 search for a saddle and its ends in our DFT code, with the learned potential PET-MAD choosing the steps (81 atoms): 357 s on 16 vCPUs (AMD EPYC).", "r²SCAN+rVV10 single point on a slab in our DFT code, with a search for lower electronic states, 2 runs (76 to 81 atoms): 113 to 149 s each on 16 vCPUs (AMD EPYC, Intel Xeon).", "optB88-vdW single point on a slab in our DFT code, with a search for lower electronic states, 2 runs (76 to 81 atoms): 42 to 67 s each on 16 vCPUs (AMD EPYC, Intel Xeon).", "RPBE single point on a slab in our DFT code, with a search for lower electronic states, 2 runs (76 to 81 atoms): 30 to 48 s each on 16 vCPUs (AMD EPYC, Intel Xeon).", "rev-vdW-DF2 force constants of an adsorbate by finite differences in our DFT code (81 atoms): 409 s on 16 vCPUs (Intel Xeon)."]}